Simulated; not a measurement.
{"formula": "FeNi6Sb", "space_group": "P4/mmm", "property": "plasma frequency and Fermi velocity", "method": {"name": "r²SCAN", "program": "The DFT code and BoltzTraP2 26.3.1", "known_error": "In our tests on 28 metals, its plasma frequencies missed the measured ones by 13% in the median and were mostly too high, most of all in the magnets Fe and FeSn, at 1.7 and 2.6 times the measured."}, "notes": ["BoltzTraP2 interpolated the bands from 1755 irreducible k-points. The sums over the Fermi surface are at 300 K, without spin–orbit coupling. The plasma frequency is Drude's, unscreened. All electrons are taken to have one mean free path λ, which isn't calculated. Correlations that make electrons heavier are left out.", "These are the figures of the magnetic order that is given, and can change much with that order.", "The remaining notes are on the crystal's structure and ground state.", "r²SCAN puts the magnetic metals Cr, Fe and Co too low in energy beside many of their compounds, so one that has been made can seem unstable, most of all where that element is among its competing phases.", "r²SCAN can give a metal moments that are too large, or that the real one lacks, and can choose the wrong order."], "caution": "The crystal's structure or ground state is in some doubt; see the notes after the results.", "values": {"plasma_frequency_eV": 1.79, "rms_fermi_velocity_1e5_m_per_s": 1.33, "resistivity_times_mean_free_path_1e-16_ohm_m2": 24.0, "lowest_plasma_frequency_eV": 1.19, "highest_plasma_frequency_eV": 2.03, "resistivity_times_mean_free_path_along_best_axis_1e-16_ohm_m2": 18.9, "resistivity_times_mean_free_path_along_worst_axis_1e-16_ohm_m2": 51.6}, "structure": {"cell": {"a": 3.622, "c": 7.168}, "sites": [["Fe", "1a", 0, 0, 0], ["Ni", "1c", 0.5, 0.5, 0], ["Ni", "1d", 0.5, 0.5, 0.5], ["Ni", "4i", 0, 0.5, 0.2342], ["Sb", "1b", 0, 0, 0.5]], "relaxed_in": "r²SCAN", "starting_structure": "a calculated one from the Alexandria database"}, "ground_state": {"method": "r²SCAN", "program": "dft", "energy_above_hull_meV_per_atom": 36, "magnetic_order": "antiferromagnetic", "kind_of_order_is_decided_in_this_method": false}, "notes_on_the_results": {"notes": ["The plasma frequency is 2.03 eV in the ab plane and 1.19 along c, with a root mean square of 1.79. On their own k-mesh, these sums have 0.82 states per eV and atom at the Fermi level.", "The resistivity times λ is 18.9 × 10⁻¹⁶ Ω m² in the ab plane and 51.6 along c, with a harmonic mean of 24.0.", "The remaining notes are on the crystal's structure and ground state.", "The magnetic order is undecided, since the lowest states are too close to rank with confidence."]}, "run_times": {"this_property": ["r²SCAN single point with band energies, 20 runs (16 atoms, 484 k-points, spin-polarised): from 39 s (bands at 160 k-points) to 73 s (bands at 56 k-points) on 16 vCPUs (AMD EPYC), summing to 18 min.", "BoltzTraP2, band interpolation and Boltzmann transport, 5 runs (16 atoms, 22 bands): from 5 s (56 irreducible k-points) to 45 s (1,755 irreducible k-points) on 4 vCPUs (AMD EPYC), summing to 78 s.", "Together these used 4.9 vCPU-hours."]}}